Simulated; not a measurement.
{"formula": "MgZrS3", "space_group": "P2_1/m", "property": "electric field gradients and quadrupole couplings", "method": {"name": "r²SCAN", "program": "dft", "known_error": "In our tests on 74 crystals, 83 quadrupole couplings of various elements lay typically 10% from the measured ones, and within 25% four times in five, though small ones can be far off."}, "notes": ["The gradients are for atoms at rest. Vzz is the tensor's principal value of largest size. A coupling is the size of eQVzz/h, for the isotope's tabulated quadrupole moment Q (Stone, IAEA, INDC(NDS)-0833, 2021). A site's number counts its element's sites in the structure's order.", "The remaining notes are on the crystal's structure and ground state.", "The gap in r²SCAN is typically 20 to 30% too narrow, by our tests."], "caution": "Some of these results are doubtful; see the notes after them.", "structure": {"cell": {"a": 6.507, "b": 3.72, "c": 9.065, "beta": 101.44}, "sites": [["Mg", "2e", 0.2179, 0.25, 0.4615], ["Zr", "2e", 0.3468, 0.25, 0.8341], ["S", "2e", 0.5428, 0.25, 0.3427], ["S", "2e", 0.7291, 0.25, 0.9954], ["S", "2e", 0.9925, 0.25, 0.6717]], "relaxed_in": "r²SCAN", "starting_structure": "a calculated one from the Alexandria database"}, "values": {"sites": {"Mg": {"Vzz_1e21_V_per_m2": -0.33, "asymmetry": 0.69, "Vzz_axis": "towards a neighbouring S", "isotope": "25Mg", "quadrupole_coupling_size_MHz": 1.57, "highest_NQR_line_MHz": 0.438}, "Zr": {"Vzz_1e21_V_per_m2": -2.82, "asymmetry": 0.16, "isotope": "91Zr", "quadrupole_coupling_size_MHz": 12.0, "highest_NQR_line_MHz": 3.58}, "S1": {"Vzz_1e21_V_per_m2": -3.08, "asymmetry": 0.8, "isotope": "33S", "quadrupole_coupling_size_MHz": 5.18, "highest_NQR_line_MHz": 2.85}, "S2": {"Vzz_1e21_V_per_m2": 0.71, "asymmetry": 0.53, "isotope": "33S", "quadrupole_coupling_size_MHz": 1.2, "highest_NQR_line_MHz": 0.627}, "S3": {"Vzz_1e21_V_per_m2": -1.99, "asymmetry": 0.46, "isotope": "33S", "quadrupole_coupling_size_MHz": 3.33, "highest_NQR_line_MHz": 1.72}}}, "ground_state": {"method": "r²SCAN", "program": "dft", "energy_above_hull_meV_per_atom": 46, "magnetic_order": "none"}, "notes_on_the_results": {"notes": ["Where the asymmetry is near 1, Vzz's sign and axis say little."]}, "run_times": {"this_property": ["r²SCAN single point with electric field gradients (10 atoms, 168 k-points): 11 s on 4 vCPUs (AMD EPYC)."]}}